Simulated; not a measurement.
{"formula": "LaYCo2Si4", "space_group": "Pm", "property": "electric field gradients and quadrupole couplings", "method": {"name": "r²SCAN", "program": "dft", "known_error": "In our tests on 74 crystals, none a known magnet or with a U, 83 quadrupole couplings lay typically 10% from the measured ones, but small ones can be far off, and in four salts with nearly degenerate d orbitals Fe's Mössbauer splittings were mostly 1.6 to 3 times too large."}, "notes": ["The gradients are for atoms at rest. Vzz is the tensor's principal value of largest size. A coupling is the size of eQVzz/h, for the isotope's tabulated quadrupole moment Q (Stone, IAEA, INDC(NDS)-0833, 2021). A site's number counts its element's sites in the structure's order.", "The gradients are those of the magnetic state, whose order, uneven filling of the orbitals or slight distortion can give a site a gradient or an asymmetry that the structure's symmetry forbids. Where it makes a site's atoms differ, the largest is given. An NQR line leaves out the hyperfine field of that order, which would split it.", "The remaining notes are on the crystal's structure and ground state.", "r²SCAN puts the magnetic metals Cr, Fe and Co too low in energy beside many of their compounds, so one that has been made can seem unstable, most of all where that element is among its competing phases.", "r²SCAN can give a metal moments that are too large, or that the real one lacks, and can choose the wrong order."], "caution": "Some of these results are doubtful; see the notes after them.", "structure": {"cell": {"a": 4.285, "b": 4.023, "c": 8.127, "beta": 103.68}, "sites": [["La", "1a", 0, 0, 0], ["Y", "1b", 0.2112, 0.5, 0.4141], ["Co", "1a", 0.724, 0, 0.5858], ["Co", "1b", 0.4747, 0.5, 0.8171], ["Si", "1a", 0.2811, 0, 0.6947], ["Si", "1a", 0.6511, 0, 0.3022], ["Si", "1b", 0.5626, 0.5, 0.1177], ["Si", "1b", 0.9185, 0.5, 0.704]], "relaxed_in": "r²SCAN", "starting_structure": "a calculated one from the Open Quantum Materials Database"}, "values": {"sites": {"La": {"Vzz_1e21_V_per_m2": -2.63, "asymmetry": 0.93, "isotope": "139La", "quadrupole_coupling_size_MHz": 13.1, "highest_NQR_line_MHz": 2.55}, "Y": {"Vzz_1e21_V_per_m2": 2.15, "asymmetry": 0.32}, "Co1": {"Vzz_1e21_V_per_m2": 4.49, "asymmetry": 0.83, "Vzz_axis": "at 45° to its shortest bond (to Si)", "isotope": "59Co", "quadrupole_coupling_size_MHz": 45.6, "highest_NQR_line_MHz": 9.05}, "Co2": {"Vzz_1e21_V_per_m2": 4.09, "asymmetry": 0.77, "Vzz_axis": "at 20° to its shortest bond (to Si)", "isotope": "59Co", "quadrupole_coupling_size_MHz": 41.6, "highest_NQR_line_MHz": 8.35}, "Si1": {"Vzz_1e21_V_per_m2": 0.92, "asymmetry": 0.76}, "Si2": {"Vzz_1e21_V_per_m2": 2.96, "asymmetry": 0.64}, "Si3": {"Vzz_1e21_V_per_m2": -2.5, "asymmetry": 0.92}, "Si4": {"Vzz_1e21_V_per_m2": -0.64, "asymmetry": 1.0}}}, "ground_state": {"method": "r²SCAN", "program": "dft", "energy_above_hull_meV_per_atom": 30, "magnetic_order": "ferromagnetic"}, "notes_on_the_results": {"notes": ["By Löwdin's projections, Co1's d orbitals hold 8.01 electrons, and dxy + dx²−y² − (dxz + dyz)/2 − dz² is +0.12, with z along the axis of Vzz; Co2's d orbitals hold 7.99 electrons, and dxy + dx²−y² − (dxz + dyz)/2 − dz² is +0.12, with z along the axis of Vzz. These counts move charge from anions to cations, so they compare only between sites with like neighbours, and to about 0.03 electron. A positive imbalance makes Vzz more positive, but uneven p orbitals, which aren't counted, often outweigh it.", "At La, Y, Si1, Si2, Si3 and Si4, a coarser mesh of k-points may change the gradient by up to a quarter, or by 0.04 × 10²¹ V/m² where it is small.", "Where the asymmetry is near 1, Vzz's sign and axis say little."]}, "run_times": {"this_property": ["r²SCAN single point with electric field gradients, 2 runs (8 atoms, spin-polarised): 99 s (1,440 k-points) and 4.3 min (2,800 k-points) on 16 vCPUs.", "r²SCAN single point (8 atoms, 672 k-points, spin-polarised): 41 s on 16 vCPUs (AMD EPYC).", "Together these used 1.8 vCPU-hours."]}}